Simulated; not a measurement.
{"formula": "Na2PuF6", "space_group": "Immm", "property": "relaxed structure and formation energy", "method": {"name": "r²SCAN", "program": "dft", "known_error": "On compounds of Pa to Cm in our tests, with or without rVV10, it missed over 50 measured formation enthalpies by 0.07 to 0.08 eV per atom and 147 volumes by 2.2% on average."}, "notes": ["A learned potential took the relaxation's first steps, and DFT finished it. No distortion of lower symmetry was looked for, except any that an order of spins or orbitals brings, so the crystal may be unstable against one.", "The values with spin–orbit coupling rest on a further run, with no atom moved and the spins started along c. All the others leave it out. With Pa to Cm we haven't tested the coupling's effect on the formation energy against measurement, and it can differ much between functionals and between programs.", "The hull is built from a list of measured and predicted phases of these elements, in the same method. Most of those were relaxed by a learned potential and then loosely by DFT, which in a few left the potential's cell as it was.", "In our tests the cohesive energies of Th to Cm missed by up to 1 eV per atom.", "The density takes Pu's mass number as 244.", "A label such as F1 counts that element's sites, in the structure's order.", "The formation energy is relative to bcc Na, distorted δ-Pu (not its usual form, antiferromagnetic in r²SCAN, unlike the real metal) and F₂ molecules.", "A partly filled 5f shell has several states in r²SCAN, and a calculation can end in one that is up to 0.1 eV per atom above the lowest, with another gap and another ranking of the magnetic orders.", "The moments on plutonium are the spins alone, without the orbital moment, which opposes the spin and is usually as large or larger. The real moments on plutonium, and their order, may be quite different, or they may vanish.", "Plutonium has no stable isotope, so this crystal is radioactive.", "With spin–orbit coupling a gap in r²SCAN is usually too narrow, so it needn't be nearer the real one than the gap without.", "r²SCAN can choose the wrong magnetic order, or give one to a crystal that really has none."], "caution": "Some of these results are doubtful; see the notes after them.", "structure": {"cell": {"a": 3.948, "b": 5.518, "c": 11.196}, "sites": [["Na", "4i", 0, 0, 0.3291], ["Pu", "2a", 0, 0, 0], ["F", "4h", 0, 0.2736, 0.5], ["F", "8l", 0, 0.2469, 0.1536]], "relaxed_in": "r²SCAN", "before_relaxation": {"source": "a calculated one, made by putting other elements into a structure from the Materials Project or the Crystallography Open Database and relaxing it with the learned potential PET-OMat", "space_group": "Immm", "cell": {"a": 4.014, "b": 5.554, "c": 11.455}, "sites": [["Na", "4i", 0, 0, 0.329], ["Pu", "2a", 0, 0, 0], ["F", "4h", 0, 0.276, 0.5], ["F", "8l", 0, 0.2413, 0.152]]}}, "values": {"formation_energy_eV_per_atom": -3.548, "energy_above_hull_meV_per_atom": 7, "cohesive_energy_eV_per_atom": 4.73, "band_gap_eV": 1.34, "gap_is_direct": false, "least_direct_gap_eV": 1.43, "density_g_per_cm3": 5.5, "volume_Å3_per_atom": 13.55, "magnetic_order": "ferromagnetic", "kind_of_order_is_decided_in_this_method": false, "net_moment_μB_per_formula_unit": 4.0, "formation_energy_with_spin_orbit_eV_per_atom": -3.559, "band_gap_with_spin_orbit_eV": 1.21, "dimensions_of_bonding": 3, "is_polar": false, "nearest_neighbours_Å": {"Pu–F": 2.19, "Na–F": 2.39}, "neighbours": {"Na": "8 F (2 at 2.39, 4 at 2.43 and 2 at 2.44 Å) [NaF₈ cube]", "Pu": "8 F (4 at 2.19 and 4 at 2.34 Å) [PuF₈ cube]", "F1": "2 Pu at 2.34 Å and 2 Na at 2.44 Å", "F2": "1 Pu at 2.19 Å and 3 Na (1 at 2.39 and 2 at 2.43 Å)"}, "shortest_distances_of_other_pairs_Å": {"Na–Pu": 3.69, "Na–Na": 3.83, "Pu–Pu": 3.95}, "lowest_mixture_of_other_formulas": [{"formula": "Na3PuF7", "space_group": "Cm", "share_of_atoms": 0.733, "formation_energy_eV_per_atom": -3.407, "structure_is_by_analogy": true}, {"formula": "NaPu2F9", "space_group": "Cc", "share_of_atoms": 0.267, "formation_energy_eV_per_atom": -3.781, "structure_is_by_analogy": true}], "energy_above_that_mixture_meV_per_atom": -41}, "notes_on_the_results": {"notes": ["Through its 8 F, Na shares edges with 7 Na and 5 Pu. Through its 8 F, Pu shares edges with 10 Na and 2 Pu.", "The crystal lies 7 meV per atom above another structure of this formula, one built by analogy with a form of Na₂UF₆, in space group P-3. That structure has a formation energy of −3.555 eV per atom and 12.4 Å³ per atom, and is listed with 18 atoms in its primitive cell. On its own mesh of k-points, that structure's gap is 1.9 eV in r²SCAN (a full calculation may find another magnetic order, and a gap that differs by about 1 eV).", "The magnetic order is undecided, since the lowest states are too close to rank with confidence.", "The band gap is indirect, from the zone-boundary point k = (0, 0, 1) to the zone-boundary point k = (0.5, 0, 0.5). Both edges of the gap belong to the majority spin. The least direct gap within one spin lies at the zone-boundary point k = (0.5, 0, 0.5). r²SCAN puts the filled 5f levels of plutonium too high and the empty ones too low, so the real gap may be much wider than r²SCAN's, as it was by 1.5 to 2 eV in our tests of three dioxides. Here k is in the reciprocal axes of the conventional cell.", "A run with spin–orbit coupling can settle in several states, so it was started both afresh and from the saved density of a run without the coupling. The start from the density gives the values with the coupling, since it ended 36 meV per Pu atom below the fresh start, which had a gap of 1.32 eV. These starts can't rule out a still lower state. Each run that read the density was on the DFT code, and its time includes a repeat of the run that saved it."]}, "run_times": {"relaxation_and_ground_state": ["r²SCAN single point, 12 runs (spin-polarised): from 22 s (9 atoms, 64 k-points, light settings) to 2.9 min (18 atoms, 32 k-points, light settings) on 4 vCPUs (Intel Xeon), summing to 11 min.", "r²SCAN single point, 4 runs (spin-polarised): from 14 s (18 atoms, 180 k-points) to 1.8 min (36 atoms, 36 k-points, light settings) on 16 vCPUs, summing to 3.2 min.", "r²SCAN relaxation (9 atoms, 64 k-points, spin-polarised, 7 steps): 2.0 min on 4 vCPUs (Intel Xeon).", "r²SCAN relaxation (18 atoms, 32 k-points, spin-polarised, 2 steps): 18 s on 16 vCPUs (Intel Xeon).", "r²SCAN single point with band energies (9 atoms, 320 k-points, bands at 97 k-points, spin-polarised): 29 s on 16 vCPUs (Intel Xeon).", "r²SCAN single point with band energies, 2 runs (9 atoms, spin-polarised): 33 s (48 k-points, bands at 16 k-points) and 78 s (320 k-points, bands at 20 k-points) on 4 vCPUs (Intel Xeon).", "r²SCAN+SOC single point with band energies, 3 runs (9 atoms, 48 k-points): from 1.7 min (bands at 16 k-points) to 3.8 min (with a search for the band edges over many further k-points) on 4 vCPUs (Intel Xeon), summing to 7.2 min.", "Together these used 2.6 vCPU-hours."]}}